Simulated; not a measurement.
{"series": "Mean threshold displacement energies in the wurtzite structure", "what_changes": "the crystal and the struck atom", "about": "These values are gathered from the members' own records, and the series may have further members that aren't given here. A pair of members is compared in the methods that have both. The methods disagree on it if two put it in opposite orders, each by more than any stated margin, and it's otherwise too close to tell if one is within that margin. Signs are counted likewise. A percentage is null where the mean size is within the margin. Agreement between methods doesn't show that they're right.", "quantities": [{"quantity": "the mean over random directions of the threshold for any lasting damage, in eV", "methods_and_checks": ["Molecular dynamics in r²SCAN, in VASP, from rest, in cells of about 140 to 200 atoms. The damage may be among any of the crystal's elements, and not only the struck one. In tetrahedral semiconductors this method passed its check against measurements. It sets r²SCAN's least threshold for a vacancy and an interstitial, over 10 to 16 directions, against one study's least threshold for each atom, as measured by irradiation with electrons: Si in Si, 10.4 against 12.9 eV (−19%, Loferski and Rappaport, Phys. Rev. 111, 432 (1958)); Ge in Ge, 9.52 against 14.5 eV (−34%, Loferski and Rappaport, Phys. Rev. 111, 432 (1958)); C in diamond, 31.1 against 35 eV (−11%, Phys. Rev. B 14, 3690 (1976)); C in SiC (3C), 18 against 21 eV (−14%, Limoge, C. R. Physique 9, 370 (2008)); As in GaAs, 10.4 against 10 eV (+4%, Barry et al., IEEE Trans. Nucl. Sci. 37, 1726 (1990)); P in InP, 10.4 against 8 eV (+30%, Massarani and Bourgoin, Phys. Rev. B 34, 2470 (1986)); Ga in GaN, 23.7 against 19 eV (+25%, IEEE Trans. Nucl. Sci. (2002)). The median error is 19%, against a pass mark of 25%. Of the 13 pairs whose measured values differ by a factor of 1.5 or more, 11 are in the right order, against a mark of 80%, and the error in their log ratios is 32% of those ratios' size, against a mark of 50%. Our rule for an empty site was changed after InP's first results had been seen. That is 7 of the 14 atoms that were planned, and the rest were left out for their cost and their little use in chips. Indium in InP wasn't among them, as its two measurements disagree (3 to 4 eV, and 6.7), but our 10.4 eV is at least 55% over both, and with 6.7 the pairs' order would just miss its mark. Our damage may be among any element and has to last only a picosecond or less, whereas a measurement is put down to one element, and sees only defects that last far longer."], "members": [{"member": "Al, bonded to 4 N, in AlN (wurtzite structure)", "note": "It's the mean of only 6 directions, with a standard error of 14%.", "r²SCAN": 52.1}, {"member": "Ga, bonded to 4 N, in GaN (wurtzite structure)", "note": "It's the mean of only 6 directions, with a standard error of 12%.", "r²SCAN": 38.7}, {"member": "N, bonded to 4 Al, in AlN (wurtzite structure)", "note": "It's the mean of only 6 directions, with a standard error of 18%.", "r²SCAN": 35.9}, {"member": "N, bonded to 4 Ga, in GaN (wurtzite structure)", "note": "It's the mean of only 6 directions, with a standard error of 15%.", "r²SCAN": 26.7}]}, {"quantity": "the mean over random directions of the threshold for a vacancy and an interstitial, in eV", "methods_and_checks": ["Molecular dynamics in r²SCAN, in VASP, from rest, in cells of about 140 to 200 atoms. The damage may be among any of the crystal's elements, and not only the struck one. In tetrahedral semiconductors this method passed its check against measurements. It sets r²SCAN's least threshold for a vacancy and an interstitial, over 10 to 16 directions, against one study's least threshold for each atom, as measured by irradiation with electrons: Si in Si, 10.4 against 12.9 eV (−19%, Loferski and Rappaport, Phys. Rev. 111, 432 (1958)); Ge in Ge, 9.52 against 14.5 eV (−34%, Loferski and Rappaport, Phys. Rev. 111, 432 (1958)); C in diamond, 31.1 against 35 eV (−11%, Phys. Rev. B 14, 3690 (1976)); C in SiC (3C), 18 against 21 eV (−14%, Limoge, C. R. Physique 9, 370 (2008)); As in GaAs, 10.4 against 10 eV (+4%, Barry et al., IEEE Trans. Nucl. Sci. 37, 1726 (1990)); P in InP, 10.4 against 8 eV (+30%, Massarani and Bourgoin, Phys. Rev. B 34, 2470 (1986)); Ga in GaN, 23.7 against 19 eV (+25%, IEEE Trans. Nucl. Sci. (2002)). The median error is 19%, against a pass mark of 25%. Of the 13 pairs whose measured values differ by a factor of 1.5 or more, 11 are in the right order, against a mark of 80%, and the error in their log ratios is 32% of those ratios' size, against a mark of 50%. Our rule for an empty site was changed after InP's first results had been seen. That is 7 of the 14 atoms that were planned, and the rest were left out for their cost and their little use in chips. Indium in InP wasn't among them, as its two measurements disagree (3 to 4 eV, and 6.7), but our 10.4 eV is at least 55% over both, and with 6.7 the pairs' order would just miss its mark. Our damage may be among any element and has to last only a picosecond or less, whereas a measurement is put down to one element, and sees only defects that last far longer."], "members": [{"member": "Al, bonded to 4 N, in AlN (wurtzite structure)", "note": "It's the mean of only 6 directions, with a standard error of 14%.", "r²SCAN": 52.1}, {"member": "Ga, bonded to 4 N, in GaN (wurtzite structure)", "note": "It's the mean of only 6 directions, with a standard error of 12%.", "r²SCAN": 38.7}, {"member": "N, bonded to 4 Al, in AlN (wurtzite structure)", "note": "It's the mean of only 6 directions, with a standard error of 18%.", "r²SCAN": 35.9}, {"member": "N, bonded to 4 Ga, in GaN (wurtzite structure)", "note": "It's the mean of only 6 directions, with a standard error of 15%.", "r²SCAN": 26.7}]}]}